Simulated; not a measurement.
{"formula": "MgAg3", "space_group": "P6_3/mmc", "property": "orbital make-up of the electronic states", "method": {"name": "r²SCAN, with Löwdin's projections of the states", "program": "our DFT code", "known_error": "In our tests on 61 crystals, our DFT code and VASP agreed within 0.05 eV on a centre and 1 point on a share nine times in ten, but another choice of orbitals often changes a share by 10 to 60% of itself, and typically moves a centre by 0.1 eV, or by 0.3 for an early metal's d and 0.7 for a metal's p."}, "notes": ["Our DFT code projects the states on free atoms' orbitals, made orthogonal by Löwdin's method, and our own script averages over energy, so counts and shares are approximate.", "A shell's centre is the mean energy of the middle 80% of its filled states, over all its element's atoms, and its marks are the means around their 10% and 90% points. Its count includes its share of the bonds, so a formally empty shell has one too.", "Energies are from the Fermi level, and states are counted down to −12 eV. A shell may have gaps between its marks, so its centre is a mean and needn't be a level. Weight in a distant band can pull a mark far out, and the centre too.", "Densities of states are of both spins, and are converged to about 5%, except beside narrow peaks and in dips. Those at the Fermi level are averaged over about 0.1 eV, so beside a steep edge they take in its tail."], "caution": "Some of these results are doubtful; see the notes after them.", "structure": {"cell": {"a": 5.832, "c": 4.741}, "sites": [["Mg", "2c", "1/3", "2/3", 0.25], ["Ag", "6h", 0.8335, 0.667, 0.25]], "relaxed_in": "r²SCAN", "starting_structure": "a calculated one from the Alexandria database"}, "values": {"filled_shells": {"Ag 4d": {"electrons_per_atom": 9.9, "centre_eV": -5.05, "lower_mark_eV": -6.2, "upper_mark_eV": -3.8}}, "states_at_the_fermi_level_per_eV_per_atom": 0.24, "mean_states_per_eV_per_atom_in_ranges_from_the_fermi_level": {"−1.5 to 0 eV": 0.28, "−0.3 to 0 eV": 0.29, "0 to 0.3 eV": 0.21, "0 to 1.5 eV": 0.28}, "shares_at_the_fermi_level_percent": {"Ag 4d": 9, "the rest": 91}, "states_at_the_fermi_level_per_eV_per_atom_of_its_element": {"Ag 4d": 0.03}}, "ground_state": {"method": "r²SCAN", "program": "our DFT code", "energy_above_hull_meV_per_atom": 0, "magnetic_order": "none"}, "notes_on_the_results": {"notes": ["Within 1.5 eV of the Fermi level the density of states, per eV and atom and averaged over about 0.1 eV, is highest (0.33) at +0.65 eV. Within 1.5 eV of the Fermi level it is lowest (0.20) at +0.10 eV.", "The rest of the states lies in shells that aren't named, such as most elements' outer s, or in no orbital, as between the atoms. At the Fermi level it is so large that the named shells are a poor description. Most metals' empty p shells aren't projected on, so their neighbours' counts and shares take in part of that weight."]}, "run_times": {"this_property": ["Our DFT code, r²SCAN single point with density of states (8 atoms, 392 k-points, 2,366-point k-mesh for the density of states): 36 s on 4 vCPUs (AMD EPYC)."]}}